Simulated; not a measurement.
{"formula": "Ca5Ge3O11", "space_group": "P-1", "property": "electronic permittivity and Born charges", "method": {"name": "HSE06 perturbation theory, with the ions held, on the structure from r²SCAN", "program": "dft", "known_error": "In our tests of HSE06 on 19 crystals without moments, the electronic permittivity was typically 2% from the measured one, and at worst 35% too low."}, "notes": ["The indices and the reflectance, at normal incidence, hold well below the gap and above the vibrations, and the polarisability is by Clausius and Mossotti's relation. A single permittivity is a mean over directions, and the single index and the reflectance follow from the mean electronic permittivity. The principal indices are listed lowest first, and the birefringence is their spread.", "Tensors have x along a and y in the plane of a and b, and a Born tensor is that of the atom at its site's listed position, with a row for each direction of the field. An element's sites are numbered in the structure's order.", "The structure's stability wasn't tested in HSE06.", "The remaining notes are on the crystal's structure and ground state.", "The gap in r²SCAN is typically 20 to 30% too narrow, by our tests."], "structure": {"cell": {"a": 6.959, "b": 6.983, "c": 11.016, "alpha": 85.4, "beta": 84.54, "gamma": 77.55}, "sites": [["Ca", "2i", 0.0044, 0.0318, 0.2433], ["Ca", "2i", 0.0753, 0.4511, 0.7543], ["Ca", "2i", 0.289, 0.7013, 0.0043], ["Ca", "2i", 0.3177, 0.6741, 0.4934], ["Ca", "2i", 0.4589, 0.0941, 0.7673], ["Ge", "2i", 0.194, 0.1829, 0.4636], ["Ge", "2i", 0.2063, 0.2138, 0.0158], ["Ge", "2i", 0.4536, 0.4268, 0.2674], ["O", "2i", 0.0103, 0.6868, 0.8948], ["O", "2i", 0.025, 0.7119, 0.6053], ["O", "2i", 0.1322, 0.1525, 0.8766], ["O", "2i", 0.165, 0.1577, 0.6211], ["O", "2i", 0.2473, 0.578, 0.2114], ["O", "2i", 0.2833, 0.9664, 0.3876], ["O", "2i", 0.2934, 0.994, 0.1027], ["O", "2i", 0.3657, 0.3415, 0.4237], ["O", "2i", 0.3737, 0.3617, 0.9629], ["O", "2i", 0.3996, 0.778, 0.7956], ["O", "2i", 0.4089, 0.427, 0.6695]], "relaxed_in": "r²SCAN", "starting_structure": "a measured one from the Crystallography Open Database"}, "values": {"electronic_permittivity": 3.02, "refractive_index": 1.74, "principal_refractive_indices": [1.724, 1.737, 1.753], "birefringence": 0.029, "reflectance_below_the_gap": 0.073, "electronic_polarisability_Å3_per_formula_unit": 25.0, "electronic_permittivity_tensor": [[3.01, -0.01, -0.04], [-0.01, 3.01, -0.02], [-0.04, -0.02, 3.04]], "born_charges_e": [{"site": "Ca1", "mean": 2.41, "tensor": [[2.37, 0.26, 0], [0.23, 2.25, -0.04], [-0.1, -0.08, 2.61]]}, {"site": "Ca2", "mean": 2.44, "tensor": [[2.5, -0.21, -0.16], [-0.11, 2.44, -0.04], [-0.03, 0.05, 2.38]]}, {"site": "Ca3", "mean": 2.42, "tensor": [[2.49, 0.06, 0.15], [0.07, 2.42, 0.09], [-0.03, -0.05, 2.35]]}, {"site": "Ca4", "mean": 2.39, "tensor": [[2.37, -0.18, -0.09], [-0.19, 2.47, -0.06], [-0.12, -0.08, 2.32]]}, {"site": "Ca5", "mean": 2.44, "tensor": [[2.37, -0.09, -0.08], [-0.17, 2.57, -0.1], [0.04, 0.01, 2.39]]}, {"site": "Ge1", "mean": 3.09, "tensor": [[3.13, 0.19, 0.03], [0.23, 3.01, 0.05], [-0.16, -0.12, 3.12]]}, {"site": "Ge2", "mean": 3.01, "tensor": [[2.98, 0.07, -0.11], [0.09, 2.91, -0.12], [-0.09, -0.09, 3.14]]}, {"site": "Ge3", "mean": 3.0, "tensor": [[2.88, 0, -0.2], [-0.02, 2.89, -0.14], [0.01, 0.01, 3.22]]}, {"site": "O1", "mean": -1.94, "tensor": [[-1.96, 0.18, 0.25], [0.3, -1.86, -0.23], [0.26, -0.2, -1.98]]}, {"site": "O2", "mean": -1.92, "tensor": [[-2.22, 0.33, -0.16], [0.3, -1.7, 0.14], [-0.09, 0.16, -1.85]]}, {"site": "O3", "mean": -2.04, "tensor": [[-1.92, -0.13, -0.3], [-0.14, -1.84, -0.21], [-0.33, -0.24, -2.36]]}, {"site": "O4", "mean": -1.91, "tensor": [[-1.6, -0.11, 0.05], [-0.11, -1.61, 0.06], [0.11, 0.07, -2.52]]}, {"site": "O5", "mean": -1.85, "tensor": [[-2.13, 0.27, -0.11], [0.25, -1.64, 0.19], [-0.22, 0.26, -1.8]]}, {"site": "O6", "mean": -1.91, "tensor": [[-1.55, 0.15, 0.11], [0.16, -2.34, -0.21], [0.14, -0.11, -1.84]]}, {"site": "O7", "mean": -1.94, "tensor": [[-1.75, 0.27, -0.15], [0.16, -2.14, 0.31], [-0.12, 0.31, -1.93]]}, {"site": "O8", "mean": -1.97, "tensor": [[-2.07, -0.59, 0.43], [-0.59, -1.77, 0.35], [0.41, 0.33, -2.08]]}, {"site": "O9", "mean": -1.93, "tensor": [[-2.21, -0.39, 0.15], [-0.39, -1.97, 0.08], [0.11, 0.05, -1.61]]}, {"site": "O10", "mean": -1.83, "tensor": [[-1.59, 0.13, 0.15], [0.15, -2.16, -0.15], [0.2, -0.26, -1.75]]}, {"site": "O11", "mean": -1.95, "tensor": [[-2.09, -0.24, 0.03], [-0.21, -1.93, 0.04], [0.01, 0.01, -1.82]]}]}, "ground_state": {"method": "r²SCAN", "program": "dft", "energy_above_hull_meV_per_atom": 10, "magnetic_order": "none"}, "notes_on_the_results": {"notes": ["The field's k-mesh was a little too coarse. So the response is corrected by two thirds of the change that r²SCAN shows from that mesh to a converged one, since HSE06's electronic permittivity changed by about that share in our tests. Uncorrected, its mean is 3.01."]}, "run_times": {"this_property": ["HSE06 single point (38 atoms, 8 k-points): 4.5 min on 16 vCPUs (AMD EPYC).", "HSE06 DFPT permittivity and Born charges with their ground state (38 atoms, 8 k-points): 17 min on 16 vCPUs (AMD EPYC).", "r²SCAN DFPT permittivity and Born charges with their ground state, 2 runs (38 atoms): 92 s (8 k-points) and 7.8 min (18 k-points, 32-point k-mesh for the field's response in a reduced basis) on 16 vCPUs.", "Together these used 8.2 vCPU-hours."]}}